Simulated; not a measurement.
{"formula": "CaHfO3", "space_group": "R-3c", "property": "orbital make-up of the electronic states", "method": {"name": "r²SCAN, with Löwdin's projections of the states", "program": "our DFT code", "known_error": "In our tests on 61 crystals, our DFT code and VASP agreed within 0.05 eV on a centre and 1 point on a share nine times in ten, but another choice of orbitals often changes a share by 10 to 60% of itself, and typically moves a centre by 0.1 eV, or by 0.3 for an early metal's d and 0.7 for a metal's p."}, "notes": ["Our DFT code projects the states on free atoms' orbitals, made orthogonal by Löwdin's method, and our own script averages over energy, so counts and shares are approximate.", "A shell's centre is the mean energy of the middle 80% of its filled states, over all its element's atoms, and its marks are the means around their 10% and 90% points. Its count includes its share of the bonds, so a formally empty shell has one too.", "What a shell has below the lowest energy that is counted, as in the 2s bands of N, O and F, is left out, so its count can be short.", "Energies are from the valence-band top, and states are counted down to −12 eV. A shell may have gaps between its marks, so its centre is a mean and needn't be a level. Weight in a distant band can pull a mark far out, and the centre too.", "The shares of the highest filled and the lowest empty state are means over any states that are degenerate with them. Those within 0.3 eV can differ, since a flatter band nearby can outweigh that state.", "The rest of the states lies in shells that aren't named, such as most elements' outer s, or in no orbital, as between the atoms. Most metals' empty p shells aren't projected on, so their neighbours' counts and shares take in part of that weight.", "The empty d shell of Ca is projected on for the shares, and not for the counts.", "The d shell of Ca is wide enough to take in part of the neighbours' states, so its weight in the filled states can be too high.", "These states are calculated without spin–orbit coupling, which would split Hf 5d.", "The remaining notes are on the crystal's structure and ground state.", "The gap in r²SCAN is typically 20 to 30% too narrow, by our tests."], "caution": "The crystal's structure or ground state is in some doubt; see the notes after the results.", "structure": {"cell": {"a": 5.673, "c": 13.911}, "sites": [["Ca", "6a", 0, 0, 0.25], ["Hf", "6b", 0, 0, 0], ["O", "18e", 0.4065, 0, 0.25]], "relaxed_in": "r²SCAN", "starting_structure": "a calculated one from the Open Quantum Materials Database"}, "values": {"filled_shells": {"Hf 5d": {"electrons_per_atom": 1.8, "centre_eV": -2.87, "lower_mark_eV": -3.8, "upper_mark_eV": -1.4}, "O 2p": {"electrons_per_atom": 5.1, "centre_eV": -1.78, "lower_mark_eV": -3.6, "upper_mark_eV": -0.4}}, "shares_within_0.3_eV_of_the_valence_band_top_percent": {"O 2p": 96, "Ca 3d": 1, "Hf 5d": 1, "the rest": 2}, "shares_within_0.3_eV_of_the_conduction_band_bottom_percent": {"Hf 5d": 71, "Ca 3d": 12, "O 2p": 4, "the rest": 12}, "shares_of_the_highest_filled_state_percent": {"O 2p": 97, "the rest": 3}, "shares_of_the_lowest_empty_state_percent": {"Hf 5d": 65, "Ca 3d": 12, "O 2p": 3, "the rest": 20}}, "ground_state": {"method": "r²SCAN", "program": "our DFT code", "energy_above_hull_meV_per_atom": 32, "magnetic_order": "none"}, "notes_on_the_results": {"notes": ["The remaining notes are on the crystal's structure and ground state.", "The crystal lies 32 meV per atom above another structure of this formula, one from the Materials Project in space group Pnma."]}, "run_times": {"this_property": ["Our DFT code, r²SCAN single point with density of states, 2 runs (10 atoms, 6×6×6 k-mesh, 12×12×12 k-mesh for the density of states): 9 to 11 s each on 16 vCPUs (AMD EPYC).", "Of these, the runs added for the analysis of the shells (methods run: r²SCAN) used 2.4 vCPU-minutes.", "Of these, the runs added for the analysis of the band edges (methods run: r²SCAN) used 2.9 vCPU-minutes.", "A calculation may also rest on runs that weren't added for it."]}}